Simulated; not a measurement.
{"formula": "Ba6S5F", "space_group": "C2/m", "property": "relaxed structure and formation energy", "method": {"name": "r²SCAN+rVV10", "program": "dft"}, "notes": ["A learned potential took the relaxation's first steps, and DFT finished it. No distortion of lower symmetry was looked for, except any that an order of spins or orbitals brings, so the crystal may be unstable against one.", "The hull is built from a list of measured and predicted phases of these elements, in the same method. Most of those were relaxed by a learned potential and then loosely by DFT, which in a few left the potential's cell as it was.", "The states at the Fermi level are averaged over about 0.1 eV.", "A label such as Ba1 counts that element's sites, in the structure's order.", "The formation energy is relative to bcc Ba, orthorhombic S₈ and F₂ molecules.", "Our list of phases has no other structure of this formula, so none was compared."], "values": {"formation_energy_eV_per_atom": -2.516, "energy_above_hull_meV_per_atom": 53, "cohesive_energy_eV_per_atom": 4.98, "band_gap_eV": 0.0, "states_at_fermi_level_per_eV_per_atom": 0.23, "unenhanced_sommerfeld_coefficient_mJ_per_K2_per_mol_of_atoms": 0.53, "density_g_per_cm3": 4.51, "volume_Å3_per_atom": 30.81, "magnetic_order": "none", "dimensions_of_bonding": 3, "is_polar": false, "nearest_neighbours_Å": {"Ba–F": 3.1, "Ba–S": 3.13}, "neighbours": {"Ba1": "1 F at 3.10 Å and 5 S (2 at 3.14, 2 at 3.15 and 1 at 3.17 Å) [BaFS₅ octahedron]", "Ba2": "1 F at 3.10 Å and 5 S (2 at 3.13, 2 at 3.14 and 1 at 3.15 Å) [BaFS₅ octahedron]", "S1": "6 Ba (4 at 3.13 and 2 at 3.17 Å)", "S2": "6 Ba (2 at 3.13 and 4 at 3.15 Å)", "S3": "6 Ba at 3.14 Å", "F": "6 Ba at 3.10 Å"}, "lowest_mixture_of_other_formulas": [{"formula": "BaS", "space_group": "Fm-3m", "share_of_atoms": 0.833, "formation_energy_eV_per_atom": -2.448, "structure_is_from": "the Materials Project"}, {"formula": "BaF2", "space_group": "Fm-3m", "share_of_atoms": 0.125, "formation_energy_eV_per_atom": -4.222, "structure_is_from": "the Materials Project"}, {"formula": "Ba", "share_of_atoms": 0.042}], "energy_above_that_mixture_meV_per_atom": 53}, "structure": {"cell": {"a": 7.675, "b": 13.299, "c": 7.686, "beta": 109.51}, "sites": [["Ba", "4i", 0.2539, 0, 0.7484], ["Ba", "8j", 0.2469, 0.3356, 0.7478], ["S", "2a", 0, 0, 0], ["S", "4g", 0, 0.3308, 0], ["S", "4h", 0, 0.1663, 0.5], ["F", "2d", 0, 0.5, 0.5]], "relaxed_in": "r²SCAN+rVV10", "before_relaxation": {"source": "a calculated one from the Alexandria database", "space_group": "C2/m", "cell": {"a": 7.774, "b": 13.465, "c": 7.783, "beta": 109.5}, "sites": [["Ba", "4i", 0.2508, 0, 0.7504], ["Ba", "8j", 0.2493, 0.3338, 0.7497], ["S", "2a", 0, 0, 0], ["S", "4g", 0, 0.3318, 0], ["S", "4h", 0, 0.1664, 0.5], ["F", "2d", 0, 0.5, 0.5]]}}, "notes_on_the_results": {"notes": ["Through its 5 S and 1 F, each Ba shares edges with 12 Ba, and corners with 6 Ba (Ba–F/S–Ba 178 to 180°).", "The relaxed crystal is itself among the listed phases, one from Alexandria.", "No moments survive from a start with parallel spins.", "Its Fermi level lies about 0.6 eV above a gap of about 2.5 eV, with 1 electron between them for every 12 atoms."], "on_the_method": {"known_error": "On compounds with a large volume per atom in our tests, it missed measured formation enthalpies by 0.06 eV per atom and volumes by 1.7% on average. Its competing phases and elements may have used any of our builds. Put on one zero, their energies agreed within 0.13 meV per atom in nine of ten, but about one magnetic run in fifty ended in another state."}}, "run_times": {"relaxation_and_ground_state": ["The learned potential PET-MAD, first guess at the structure, which DFT may not use (12 atoms): 10 s on 4 vCPUs (AMD EPYC).", "r²SCAN+rVV10 single point (12 atoms, 3×3×3 k-mesh, spin-polarised): 13 s on 4 vCPUs (AMD EPYC).", "r²SCAN+rVV10 single point, 3 runs (12 atoms): from 7 s (100 k-points, light settings) to 13 s (294 k-points) on 16 vCPUs (AMD EPYC), summing to 29 s.", "r²SCAN+rVV10 relaxation (12 atoms, 108 k-points, 5 steps): 14 s on 16 vCPUs (AMD EPYC).", "r²SCAN+rVV10 single point with band energies (12 atoms, 5×5×5 k-mesh, bands at 189 k-points): 16 s on 16 vCPUs (AMD EPYC).", "Together these used 17 vCPU-minutes."]}}